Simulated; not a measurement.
{"formula": "Ba2Pt4Sn3Bi", "space_group": "P-4m2", "property": "optical response and colour of a metal", "method": {"name": "r²SCAN", "program": "dft", "known_error": "In our tests on 21 metals, its reflectance near 633 nm missed the measured one by 4 percentage points in the median, but by 19 to 28 in copper, TiN and AuAl₂, and in an earlier test by 38 in VN."}, "notes": ["The spectrum is that of independent particles, without local fields or spin–orbit coupling. The free electrons' damping isn't calculated, but taken as 0.1 eV. The transitions between bands are smeared by 0.1 eV, and their lifetimes, which would smooth peaks and dips, are left out.", "A reflectance is a flat surface's at normal incidence, and the colour is that of its mirror reflection in daylight. They and ε are means over polarisations. The film is free-standing and has that mean ε, and the sunlight is AM1.5G. The sphere is far smaller than the wavelength, and a value for a range is a mean over photon energy.", "The lowest plasmon is taken as the first energy at which ε₁ rises through zero with an ε₂ under 2, or under 5 if that zero is sharp. The strongest peak of energy loss can lie far higher. Over 8 eV ε₁ often grazes zero, so the plasmon can be many eV wide, and another zero could have counted. Its energy hasn't been tested against measurement."], "structure": {"cell": {"a": 4.859, "c": 10.528}, "sites": [["Ba", "2g", 0, 0.5, 0.2446], ["Pt", "1a", 0, 0, 0], ["Pt", "1b", 0.5, 0.5, 0], ["Pt", "2g", 0, 0.5, 0.6302], ["Sn", "1c", 0.5, 0.5, 0.5], ["Sn", "2g", 0, 0.5, 0.8858], ["Bi", "1d", 0, 0, 0.5]], "relaxed_in": "r²SCAN", "starting_structure": "a calculated one from the Alexandria database"}, "values": {"unscreened_plasma_energy_of_free_electrons_eV": 3.9, "least_unscreened_plasma_energy_over_polarisations_eV": 2.24, "polarisation_of_plasmon_and_onset": "across c", "lowest_plasmon_eV": 11.65, "interband_onset_eV": null, "reflectance_percent": {"450 nm": 40, "550 nm": 58, "633 nm": 64, "650 nm": 64}, "permittivity_at_633_nm": {"ε1": -8.9, "ε2": 15}, "interband_ε2": {"0.5 eV": 64, "0.75 eV": 39, "1 eV": 41, "1.25 eV": 31, "1.5 eV": 24, "2 eV": 14, "3 eV": 7.2, "5 eV": 7.4}, "plasmonic_quality_−ε1/ε2_at_633_nm": 0.61, "colour_CIELAB": {"L*": 81, "a*": -2, "b*": 17, "C*": 17}, "sunlight_absorbed_by_an_opaque_piece_percent": 39, "daylight_through_a_10_nm_film_percent": 37, "width_of_hyperbolic_range_eV": 0.0, "absorption_of_a_small_sphere_in_water_um2_per_um3": {"400 to 700 nm": 27, "700 to 1350 nm": 4.9}, "mean_interband_ε2_from_800_to_2500_nm": 37}, "ground_state": {"method": "r²SCAN", "program": "dft", "energy_above_hull_meV_per_atom": 21, "magnetic_order": "none"}, "notes_on_the_results": {"notes": ["The free electrons' plasma energy is 3.90 eV (4.5 across c and 2.2 along c). The plasmon is given for light polarised across c, where the crystal conducts best. That polarisation's ε₁ first rises through zero at 3.56 eV, but with an ε₂ of 6.6 that is too damped to count as a plasmon. The lowest zero that is sharp, or has little loss, is the plasmon at 11.65 eV.", "Up to 8 eV, the mean ε₂ of the transitions between bands has a local peak of 8.4 at 5.5 eV. For light polarised across c, the ε₂ of the transitions between bands is already over 1 at 0.3 eV, the lowest energy that is looked at, so no onset is given. A clear window, in which it stays under 1 just above the plasmon, is looked for only where the plasmon lies under 5 eV.", "At 633 nm, depending on the polarisation, it reflects 65% across c and 61% along c, a contrast of 4 points.", "The absorption of a small sphere of it in water has no strong, clear peak between 0.5 and 5 eV. The sphere's plasmon needs ε₁ near −3.5 and a small ε₂.", "From 0.3 eV, the lowest energy that is looked at, to 1.27 eV, ε₁ is negative for one polarisation and positive for another, and that is the widest of several such stretches. But to count as hyperbolic it has to be larger in size than ε₂ in both, and no such range is 0.05 eV wide. Within that stretch it comes nearest at 0.79 eV, where ε is −23 + 46i across c and 17 + 33i along c."]}, "run_times": {"this_property": ["r²SCAN single point with independent-particle optics (10 atoms, 256 k-points, 128-point k-mesh for the optics, 177 bands, k·p interpolation between the k-points): 2.4 min on 4 vCPUs (AMD EPYC)."]}}